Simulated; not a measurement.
{"formula": "Ba3Al2(HPO3)6", "space_group": "R-3", "property": "orbital make-up of the electronic states", "method": {"name": "r²SCAN, with Löwdin's projections of the states", "program": "our DFT code", "known_error": "In our tests on 61 crystals, our DFT code and VASP agreed within 0.05 eV on a centre and 1 point on a share nine times in ten, but another choice of orbitals often changes a share by 10 to 60% of itself, and typically moves a centre by 0.1 eV, or by 0.3 for an early metal's d and 0.7 for a metal's p."}, "notes": ["Our DFT code projects the states on free atoms' orbitals, made orthogonal by Löwdin's method, and our own script averages over energy, so counts and shares are approximate.", "A shell's centre is the mean energy of the middle 80% of its filled states, over all its element's atoms, and its marks are the means around their 10% and 90% points. Its count includes its share of the bonds, so a formally empty shell has one too.", "What a shell has below the lowest energy that is counted, as in the 2s bands of N, O and F, is left out, so its count can be short.", "Energies are from the valence-band top, and states are counted down to −12 eV, or −17 for Ba 5p. A shell may have gaps between its marks, so its centre is a mean and needn't be a level. Weight in a distant band can pull a mark far out, and the centre too.", "The shares of the highest filled and the lowest empty state are means over any states that are degenerate with them. Those within 0.3 eV can differ, since a flatter band nearby can outweigh that state.", "The empty d shell of Ba is projected on for the shares, and not for the counts.", "The d shell of Ba is wide enough to take in part of the neighbours' states, so its weight in the filled states can be too high.", "These states are calculated without spin–orbit coupling, which would split Ba 5p.", "The remaining notes are on the crystal's structure and ground state.", "The gap in r²SCAN is typically 20 to 30% too narrow, by our tests."], "caution": "Some of these results are doubtful; see the notes after them.", "structure": {"cell": {"a": 15.614, "c": 12.468}, "sites": [["Ba", "18f", 0.0088, 0.2604, 0.9173], ["Al", "3a", 0, 0, 0], ["Al", "9e", 0.5, 0, 0], ["H", "18f", 0.0259, 0.8832, 0.5606], ["H", "18f", 0.0347, 0.9296, 0.7521], ["P", "18f", 0.0203, 0.1511, 0.1799], ["P", "18f", 0.05, 0.808, 0.5519], ["O", "18f", 0.0276, 0.5263, 0.2854], ["O", "18f", 0.0406, 0.2877, 0.4053], ["O", "18f", 0.0468, 0.8112, 0.8584], ["O", "18f", 0.058, 0.1152, 0.0853], ["O", "18f", 0.0614, 0.7942, 0.4322], ["O", "18f", 0.1109, 0.5568, 0.91]], "relaxed_in": "r²SCAN", "starting_structure": "a measured one from the Crystallography Open Database"}, "values": {"filled_shells": {"Ba 5p": {"electrons_per_atom": 5.9, "centre_eV": -9.84, "lower_mark_eV": -10.0, "upper_mark_eV": -8.4}, "Al 3p": {"electrons_per_atom": 0.8, "centre_eV": -5.29, "lower_mark_eV": -8.3, "upper_mark_eV": -2.3}, "H 1s": {"electrons_per_atom": 1.1, "centre_eV": -3.69, "lower_mark_eV": -8.1, "upper_mark_eV": -0.5}, "P 3p": {"electrons_per_atom": 1.5, "centre_eV": -5.09, "lower_mark_eV": -7.3, "upper_mark_eV": -2.9}, "O 2p": {"electrons_per_atom": 5.1, "centre_eV": -2.41, "lower_mark_eV": -6.2, "upper_mark_eV": -0.4}}, "shares_within_0.3_eV_of_the_valence_band_top_percent": {"O 2p": 93, "H 1s": 3, "Ba 5d": 1, "the rest": 2}, "shares_within_0.3_eV_of_the_conduction_band_bottom_percent": {"H 1s": 28, "P 3p": 10, "O 2p": 8, "Ba 5d": 2, "Al 3p": 1, "the rest": 51}, "shares_of_the_highest_filled_state_percent": {"O 2p": 97, "H 1s": 1, "the rest": 2}, "shares_of_the_lowest_empty_state_percent": {"H 1s": 28, "P 3p": 6, "O 2p": 6, "Ba 5d": 4, "the rest": 57}}, "ground_state": {"method": "r²SCAN", "program": "our DFT code", "energy_above_hull_meV_per_atom": 0, "magnetic_order": "none"}, "notes_on_the_results": {"notes": ["The highest energy at which Ba 5p holds most of the states is −9.72 eV, and the next band begins 0.40 eV above that.", "The rest of the states lies in shells that aren't named, such as most elements' outer s, or in no orbital, as between the atoms. At the conduction-band bottom it is so large that the named shells are a poor description. Most metals' empty p shells aren't projected on, so their neighbours' counts and shares take in part of that weight."]}, "run_times": {"this_property": ["Our DFT code, r²SCAN single point with density of states, 2 runs (70 atoms, 3×3×3 k-mesh, 6×6×6 k-mesh for the density of states): 2.0 to 2.2 min each on 16 vCPUs (AMD EPYC).", "Of these, the runs added for the analysis of the shells (methods run: r²SCAN) used 35 vCPU-minutes.", "Of these, the runs added for the analysis of the band edges (methods run: r²SCAN) used 33 vCPU-minutes.", "A calculation may also rest on runs that weren't added for it."]}}